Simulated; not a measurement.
{"formula": "Na4HgP2", "space_group": "R-3m", "property": "point defect", "of": {"defect": "interstitial Na"}, "method": {"name": "HSE06 supercell at one k-point, with the atoms held where r²SCAN+rVV10 left them after a search in PBEsol, and corrected for its size", "program": "VASP 6.6.1, with our DFT code for the band gap and the permittivities, our DFT code for the step to the valence-band top, and pydefect 0.10.1 for the correction", "known_error": "This sort of defect wasn't checked systematically, but donors' levels deeper than 0.1 eV were 0.3 eV from measured ones on average, and anion vacancies' 0.5 eV. Any check of this hybrid's levels against measurement, here or in the notes, used r²SCAN's step from the supercell's highest filled level to the valence-band top. None was repeated with the hybrid's own step, which is used here. That step is calculated in our DFT code, and is taken to be the same in VASP."}, "notes": ["Charges from +1 to −1 were calculated, in a supercell of 56 atoms whose images lie 9.9 Å apart. There, at one mean-value k-point, away from Γ, VASP relaxed seven defect structures with PBEsol, and then, with r²SCAN+rVV10, the best at each charge that the defect held. A relaxation stops, often at its first step in the second functional, once it is predicted to gain under 4 meV more in the first or 8 meV in the second, and that gain is counted. One that runs out of steps may have up to 50 meV left. The size correction (after Kumagai and Oba) uses a static permittivity of 6.9 to 11.9 by axis.", "Only its likeliest places were calculated, so a lower one may have been missed. Only the nearest neighbours are listed, so longer bonds may be left out.", "The remaining notes are on the crystal's structure and ground state.", "Without spin–orbit coupling, a narrow gap in r²SCAN+rVV10 of a compound of Sb, Te, Hg or Tl can be too wide as well as too narrow."], "caution": "Some of these results are doubtful; see the notes after them.", "values": {"host_band_gap_eV": 1.58, "stable_charges": [1, 0], "further_charges_may_be_stable": true, "transition_levels": [{"charges": "+1/0", "above_valence_band_eV": null, "below_conduction_band_eV": null}]}, "structure": {"cell": {"a": 4.949, "c": 25.442}, "sites": [["Na", "6c", 0, 0, 0.2066], ["Na", "6c", 0, 0, 0.4019], ["Hg", "3a", 0, 0, 0], ["P", "6c", 0, 0, 0.0937]], "relaxed_in": "r²SCAN+rVV10", "starting_structure": "a measured one from the Crystallography Open Database"}, "ground_state": {"method": "r²SCAN+rVV10", "program": "our DFT code", "energy_above_hull_meV_per_atom": 0, "magnetic_order": "none"}, "notes_on_the_results": {"notes": ["VASP then ran HSE06 on two of the defect's structures and on the perfect cell, with the atoms held. Those are the states that were stable in r²SCAN or might become so, and the hybrid hasn't tested any other charge. The valence-band top is the perfect cell's highest level, moved by HSE06's own step from its k-point to the true top, and the gap of 1.6 eV is HSE06's by our DFT code. These values leave out spin–orbit coupling, which narrows the ground state's gap by 0.06 eV. The step from the perfect cell's highest filled level to the valence-band top is 0.16 eV, by two HSE06 runs in our DFT code on r²SCAN+rVV10's structures: the perfect supercell at its one k-point, and the crystal's own cell on a k-mesh. Having only one k-point shifts that level, usually downwards through the exact exchange, and counting the step from it cancels that error.", "As the Fermi level rises through the gap, the defect's charge goes from +1 to 0. (+1/0) isn't settled: at a charge of 0, the search for a trapped electron found only one that has at most a quarter of its orbital on any one atom, and whose depth this method can't give. Such a carrier can still be a small polaron that one atom shares with its neighbours. By r²SCAN or r²SCAN+rVV10, with the self-interaction taken out, most that we examined had over two thirds of their orbital on seven atoms. It isn't known whether the defect can turn negative.", "Counting from the valence-band top, the study from r²SCAN+rVV10's energies, in the same gap, has (+1/0) not settled.", "At a charge of +1, it has 8 Na at 3.00 to 3.17 Å and 6 P at 3.29 to 3.36 Å.", "In HSE06 some of the charge is in a band at a charge of 0, so that state is left out.", "These further numbers aren't settled. A state at a charge of 0 isn't counted, since some of the charge is in a band. If it is counted, then by HSE06's own states, at +1 and 0, (+1/0) lies 0.08 eV below the conduction-band bottom. The energy of an electron in a wide orbital depends on the cell. At its one k-point, the perfect crystal's lowest empty level lies 0.29 eV above the conduction-band bottom, and the electron gains up to 0.09 eV by exchange with itself."]}, "run_times": {"this_property": ["Our DFT code, r²SCAN single point, 2 runs (7 atoms): 5 s (50 k-points) and 8 s (256 k-points) on 4 vCPUs (AMD EPYC).", "Our DFT code, r²SCAN single point with band energies, 4 runs (7 atoms, 50 k-points): from 6 s (bands at 19 k-points) to 8 s (bands at 56 k-points) on 4 vCPUs (AMD EPYC), summing to 28 s.", "Our DFT code, HSE06 single point with band energies (7 atoms, 108 k-points, bands at 3 k-points): 36 s on 16 vCPUs (Intel Xeon).", "Our DFT code, r²SCAN single point with band energies (7 atoms, 108 k-points, bands at 4 k-points): 7 s on 4 vCPUs (Intel Xeon).", "Our DFT code, r²SCAN DFPT Γ-point phonons, permittivity and Born charges with their ground state (7 atoms, 108 k-points, further k-points of its own for the field's response): 50 s on 16 vCPUs (Intel Xeon).", "pydefect, finite-size charge corrections, 13 runs: 2 to 4 s each on 4 vCPUs, summing to 32 s.", "Our DFT code, HSE06 single point of the perfect supercell for the step to the valence-band top (56 atoms, 1 k-point): 33 s on 16 vCPUs (Intel Xeon).", "Our DFT code, HSE06 single point with band edges for the step to the valence-band top (7 atoms, 108 k-points): 53 s on 16 vCPUs (Intel Xeon).", "Its runs, timed or not, include those on the perfect crystal, and the semilocal search for the defect's structures."]}}